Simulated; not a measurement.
{"formula": "InAl7N8", "space_group": "Cm", "property": "a dopant's or impurity's charge states, levels and formation energy", "of": {"defect": "Nb on Al's site", "site": ["Al", "4b", 0.3373, 0.2498, 0.1753]}, "series": ["Guests on Al's site in InAl7N8 (Cm)", "Nb on Al's site in different crystals"], "results": {"r²SCAN": {"method": {"name": "r²SCAN supercell at one k-point, searched from several starting structures in PBEsol, corrected for its size, and set against HSE06's band edges, with the energies of the states that are stable or nearly so from a larger supercell of 128 atoms", "program": "VASP 6.6.1 for the supercells and the alignment of the band edges, and our DFT code for the host's permittivities, gap in HSE06 and competing phases, with our own scripts for the search, the relaxations and the size correction", "known_error": "As it's run here, against 33 measured levels of 4d and 5d metals on a site (21 in Si or Ge), this method was 0.18 eV off on average, or 14% of the gap (35% at worst), and mostly too high, where guessing mid-gap is 26% off. Any that it didn't find in the gap (5) count as at its edge. That passed our mark. The tests of the method as it's run here weren't blind: the calculation, and our rules for which values count, were refined after results on those cases had been seen, though nothing was fitted to them. Formation energies were checked only for 8 interstitial 3d metals in Si, and were 0.43 eV (16%) from measured ones on average, and mostly too low.", "formation_energies": "They are VASP's, all lowered by 0.06 eV, which is our DFT code's difference from it on single points at a charge of +2, each with its own elements. That is because VASP's PAW files here are lighter."}, "values": {"host_band_gap_in_HSE06_eV": 4.53, "stable_charges": [2, 1, 0], "transition_levels": [{"charges": "+2/+1", "above_valence_band_eV": 2.69, "below_conduction_band_eV": 1.84}, {"charges": "+1/0", "above_valence_band_eV": 3.5, "below_conduction_band_eV": 1.03}], "formation_energy_with_fermi_level_at_valence_band_top_eV": {"+2": -2.98, "+1": -0.28, "0": 3.21, "-1": 7.93, "-2": 13.16}, "formation_energy_with_fermi_level_in_mid_gap_eV": 1.55, "growth_for_these_energies": {"chemical_potentials_from_elements_at_0_K_eV": {"Nb": -2.58, "Al": -3.06}, "in_equilibrium_with": ["the phases into which the crystal would decompose, in its place", "elemental In", "solid InN from the Materials Project", "solid Nb₅N₆ from the Materials Project", "solid AlN from the Materials Project"]}, "unpaired_electrons": {"+2": 0, "+1": 1, "0": 2}}, "bader_charges": {"method": "Bader's partition of r²SCAN's density in our DFT code, on VASP's structures and spins, in units of e. They are usually much smaller than formal charges.", "by_the_cell's_charge": {"+2": {"guest": 2.41, "atom_that_it_replaces": 2.5, "nearest_neighbours": [{"element": "N", "count": 4, "mean_charge": -2.02, "in_the_perfect_crystal": -2.38}]}, "+1": {"guest": 2.08, "atom_that_it_replaces": 2.5, "nearest_neighbours": [{"element": "N", "count": 4, "mean_charge": -2.1, "in_the_perfect_crystal": -2.38}]}, "0": {"guest": 1.71, "atom_that_it_replaces": 2.5, "nearest_neighbours": [{"element": "N", "count": 4, "mean_charge": -2.18, "in_the_perfect_crystal": -2.38}]}}}, "second_code": {"method": "Our DFT code repeated the stable states in r²SCAN as single points on VASP's structures and spins, with its own PAW files and its own energies of the elements. It then searched each for a lower electronic state, with the spin free and the atoms held. The structures, the band edges, any change in a larger supercell and any hydrogen-like estimate are taken from the first calculation, so those aren't checked.", "levels_above_valence_band": {"(+2/+1)": {"VASP_eV": 2.69, "dft_eV": 2.71, "difference_as_percent_of_the_gap": 0.5}, "(+1/0)": {"VASP_eV": 3.5, "dft_eV": 3.51, "difference_as_percent_of_the_gap": 0.1}}, "formation_energy_from_the_elements_in_mid_gap": {"VASP_eV": 2.08, "dft_eV": 2.03, "difference_as_percent": -2.7}, "search_by_charge": {"+2": "It found no state more than 0.05 eV lower.", "+1": "It found no state more than 0.05 eV lower.", "0": "It found no state more than 0.05 eV lower."}}, "g0w0": {"method": "Our DFT code ran G₀W₀ from r²SCAN, without spin–orbit coupling, on the host's own cell, with a k-mesh of 3×3×3, and on the defect's closed shells, with the supercell's 64 sites and one k-point. A closed shell's quasiparticle gives the level with the atoms held, and our own code corrects that for the cell's size, taking its charge as a point. VASP's energy of the relaxation that follows is added where an electron leaves, and subtracted where one arrives. A level that takes several electrons at once is the mean of its steps. These levels weren't converged in the cell's size or checked against measurements, and a d or f level can depend strongly on the functional from which G₀W₀ starts.", "host's_gap_eV": 5.17, "levels": {"(+2/+1)": {"r²SCAN's_level_as_percent_of_HSE06's_gap": 59, "G₀W₀'s_level_above_its_valence_band_eV": 2.82, "as_percent_of_its_gap": 55, "steps": [{"from_charge": 2, "to_charge": 1, "G₀W₀'s_level_with_the_atoms_held_eV": 3.54, "r²SCAN's_relaxation_energy_eV": 0.72, "change_in_a_larger_supercell_eV": 0.01}]}}}}, "HSE06": {"method": {"name": "HSE06 supercell at one k-point, with the atoms relaxed from where r²SCAN left them after a search in PBEsol, and corrected for its size, with r²SCAN's changes of energy in a larger supercell of 128 atoms", "program": "Our DFT code, after the semilocal runs in VASP 6.6.1, with our own scripts for the search, the relaxations and the size correction", "known_error": "As it's run here, against 33 measured levels of 4d and 5d metals on a site (21 in Si or Ge), this method was 0.12 eV off on average, or 10% of the gap (32% at worst), and mostly too high, where guessing mid-gap is 26% off. Any that it didn't find in the gap (6) count as at its edge. That passed our mark. The tests of the method as it's run here weren't blind: the calculation, and our rules for which values count, were refined after results on those cases had been seen, though nothing was fitted to them."}, "values": {"host_band_gap_eV": 4.54, "stable_charges": [2, 1, 0], "transition_levels": [{"charges": "+2/+1", "above_valence_band_eV": 2.56, "below_conduction_band_eV": 1.98}, {"charges": "+1/0", "above_valence_band_eV": 3.4, "below_conduction_band_eV": 1.14}], "capture_of_a_carrier": {"charge_before": 1, "captures": "hole", "zero_phonon_line_eV": 2.56, "relaxation_energy_eV": 0.76, "mean_phonon_energy_meV": 87, "huang_rhys_factor": 8.8, "classical_barrier_to_nonradiative_capture_eV": 1.06, "emission_peak_if_radiative_eV": 1.8, "emission_width_at_300_K_eV": 0.63}}}, "DD-RSH-CAM": {"method": {"name": "DD-RSH-CAM supercell at one k-point, with the atoms relaxed from where r²SCAN left them after a search in PBEsol, and corrected for its size, with r²SCAN's changes of energy in a larger supercell of 128 atoms", "program": "Our DFT code, after the semilocal runs in VASP 6.6.1, with our own scripts for the search, the relaxations and the size correction", "known_error": "As it's run here, against 31 measured levels of 4d and 5d metals on a site (21 in Si or Ge), this method was 0.17 eV off on average, or 13% of the gap (32% at worst), and mostly too high, where guessing mid-gap is 25% off. Any that it didn't find in the gap (6) count as at its edge. That passed our mark. It gave no value for 2 more. The tests of the method as it's run here weren't blind: the calculation, and our rules for which values count, were refined after results on those cases had been seen, though nothing was fitted to them."}, "values": {"host_band_gap_eV": 5.22, "stable_charges": [2, 1, 0, -1], "transition_levels": [{"charges": "+2/+1", "above_valence_band_eV": 3.0, "below_conduction_band_eV": 2.22}, {"charges": "+1/0", "above_valence_band_eV": 3.86, "below_conduction_band_eV": 1.36}, {"charges": "0/-1", "above_valence_band_eV": 5.18, "below_conduction_band_eV": 0.04}], "capture_of_a_carrier": {"charge_before": 1, "captures": "hole", "zero_phonon_line_eV": 3.0, "relaxation_energy_eV": 0.8, "mean_phonon_energy_meV": 88, "huang_rhys_factor": 9.1, "classical_barrier_to_nonradiative_capture_eV": 1.51, "emission_peak_if_radiative_eV": 2.2, "emission_width_at_300_K_eV": 0.65}}}}, "formation_energy_from_the_elements_in_mid_gap": {"about": "The guest comes from its element at 0 K, and any atom that it replaces returns to its own, so no compound limits their chemical potentials. The Fermi level is in the middle of HSE06's gap, and each method has its own lowest charge there. The elements have r²SCAN's structures and magnetic orders in each method, but for weak moments and moves worth under 0.05 eV, and any change that r²SCAN found in a larger supercell is added in each. Unless it's noted otherwise, the r²SCAN and rev-vdW-DF2 values are VASP's, shifted by our DFT code's difference from it on single points in r²SCAN. The HSE06 value comes from the same code and supercells as its levels, with no dispersion forces. The rev-vdW-DF2 value comes from single points in VASP on r²SCAN's structures and spins, at each charge within 0.5 eV of the lowest in r²SCAN. HSE06's and rev-vdW-DF2's formation energies haven't been checked against measurements. HSE06's value rests on elemental Nb, and a hybrid is poorly suited to a metal with partly filled d bands.", "r²SCAN": {"program": "VASP, shifted towards our DFT code", "charge": 2, "energy_eV": 2.03}, "HSE06": {"program": "our DFT code", "charge": 2, "energy_eV": 2.09, "by_charge_with_fermi_level_at_valence_band_top_eV": {"+2": -2.45, "+1": 0.11, "0": 3.51}}, "rev-vdW-DF2": {"program": "VASP, shifted towards our DFT code", "charge": 2, "energy_eV": 2.24}, "agreement": {"on_the_sign": "they agree", "spread_eV": 0.21, "spread_as_percent_of_the_mean_size": 10}}, "explaining_quantities": {"about": "These are for the first supercell, and the charges that came out stable, except those whose energy is only an estimate. Each functional relaxes from the last one's structure, and stops once it's predicted to gain under 8 meV more (16 in r²SCAN, after its first step), so distances may be a few hundredths of an Å off its own minimum, or still the last one's. One k-point can split bonds that should be equal, by as much as 6% for a soft centre in a narrow gap, and so a splitting of that size doesn't show a real distortion. A guest's move off its site may be false too. Orbitals are Kohn–Sham ones at the supercell's one k-point, which misses the band edges, and count from that functional's own valence-band top with no correction for the cell's charge, so they aren't transition levels. The nearest atoms needn't all be bonded.", "host_band_edges_on_r²SCAN's_structure_with_the_mean_potentials_aligned": {"r²SCAN": {"valence_band_top_eV": 0.0, "conduction_band_bottom_eV": 3.81}, "HSE06": {"valence_band_top_eV": -0.63, "conduction_band_bottom_eV": 3.9}}, "host_static_permittivity_in_r²SCAN_principal_values": [8.3, 8.3, 9.5], "r²SCAN": {"moments_and_shares": "within VASP's atomic spheres", "nearest_atoms_of_the_replaced_atom_Å": {"N": [1.88, 1.89, 1.92, 1.93]}, "by_charge": {"+2": {"no_atom_moved_in_this_functional": true, "nearest_atoms_Å": {"N": [1.93, 1.93, 1.96, 1.97]}, "guest_off_its_site_Å": 0.07, "largest_move_of_a_host_atom_Å": 0.09, "the_cell's_moment_μB": 0, "highest_filled_orbital": {"eV": -0.25, "percent_on_the_guest": 0}, "lowest_empty_orbital": {"eV": 2.95, "percent_on_the_guest": 76}}, "+1": {"nearest_atoms_Å": {"N": [1.99, 2.04, 2.05, 2.07]}, "guest_off_its_site_Å": 0.13, "largest_move_of_a_host_atom_Å": 0.16, "the_cell's_moment_μB": 1, "moment_on_the_guest_μB": 0.71, "highest_filled_orbital": {"eV": 2.45, "percent_on_the_guest": 76}, "lowest_empty_orbital": {"eV": 3.22, "percent_on_the_guest": 78}}, "0": {"nearest_atoms_Å": {"N": [2.08, 2.09, 2.11, 2.17]}, "guest_off_its_site_Å": 0.25, "largest_move_of_a_host_atom_Å": 0.26, "the_cell's_moment_μB": 2, "moment_on_the_guest_μB": 1.33, "highest_filled_orbital": {"eV": 2.81, "percent_on_the_guest": 77}, "lowest_empty_orbital": {"eV": 4.33, "percent_on_the_guest": 66}}}}, "HSE06": {"moments_and_shares": "Hirshfeld's and Voronoi's, in our DFT code", "nearest_atoms_of_the_replaced_atom_Å": {"N": [1.88, 1.89, 1.92, 1.93]}, "by_charge": {"+2": {"nearest_atoms_Å": {"N": [1.92, 1.92, 1.95, 1.96]}, "guest_off_its_site_Å": 0.05, "largest_move_of_a_host_atom_Å": 0.09, "the_cell's_moment_μB": 0, "highest_filled_orbital": {"eV": -0.27, "percent_on_the_guest": 0}, "lowest_empty_orbital": {"eV": 4.01, "percent_on_the_guest": 56}}, "+1": {"nearest_atoms_Å": {"N": [1.97, 2.02, 2.03, 2.05]}, "guest_off_its_site_Å": 0.13, "largest_move_of_a_host_atom_Å": 0.14, "the_cell's_moment_μB": 1, "moment_on_the_guest_μB": 0.72, "highest_filled_orbital": {"eV": 2.45, "percent_on_the_guest": 59}, "lowest_empty_orbital": {"eV": 4.32, "percent_on_the_guest": 56}}, "0": {"nearest_atoms_Å": {"N": [2.07, 2.07, 2.08, 2.16]}, "guest_off_its_site_Å": 0.25, "largest_move_of_a_host_atom_Å": 0.24, "the_cell's_moment_μB": 2, "moment_on_the_guest_μB": 1.41, "highest_filled_orbital": {"eV": 2.88, "percent_on_the_guest": 60}, "lowest_empty_orbital": {"eV": 5.23, "percent_on_the_guest": 37}}}}, "DD-RSH-CAM": {"moments_and_shares": "Hirshfeld's and Voronoi's, in our DFT code", "nearest_atoms_of_the_replaced_atom_Å": {"N": [1.88, 1.89, 1.92, 1.94]}, "by_charge": {"+2": {"nearest_atoms_Å": {"N": [1.92, 1.92, 1.95, 1.96]}, "guest_off_its_site_Å": 0.05, "largest_move_of_a_host_atom_Å": 0.09, "the_cell's_moment_μB": 0, "highest_filled_orbital": {"eV": -0.28, "percent_on_the_guest": 0}, "lowest_empty_orbital": {"eV": 4.92, "percent_on_the_guest": 55}}, "+1": {"nearest_atoms_Å": {"N": [1.97, 2.02, 2.03, 2.05]}, "guest_off_its_site_Å": 0.12, "largest_move_of_a_host_atom_Å": 0.14, "the_cell's_moment_μB": 1, "moment_on_the_guest_μB": 0.74, "highest_filled_orbital": {"eV": 2.35, "percent_on_the_guest": 59}, "lowest_empty_orbital": {"eV": 5.26, "percent_on_the_guest": 55}}, "0": {"nearest_atoms_Å": {"N": [2.07, 2.08, 2.09, 2.16]}, "guest_off_its_site_Å": 0.23, "largest_move_of_a_host_atom_Å": 0.24, "the_cell's_moment_μB": 2, "moment_on_the_guest_μB": 1.45, "highest_filled_orbital": {"eV": 2.83, "percent_on_the_guest": 60}, "lowest_empty_orbital": {"eV": 6.1, "percent_on_the_guest": 19}}, "-1": {"nearest_atoms_Å": {"N": [2.11, 2.12, 2.14, 2.24]}, "guest_off_its_site_Å": 0.2, "largest_move_of_a_host_atom_Å": 0.31, "the_cell's_moment_μB": 3, "moment_on_the_guest_μB": 1.87, "highest_filled_orbital": {"eV": 3.69, "percent_on_the_guest": 38}, "lowest_empty_orbital": {"eV": 6.24, "percent_on_the_guest": 3}}}}}, "structure": {"host": {"relaxed_in": "r²SCAN", "relaxed_by": "our DFT code", "cell": {"a": 10.17, "b": 6.315, "c": 7.464, "beta": 132.77}, "sites": [["In", "2a", 0, 0, 0], ["Al", "2a", 0.0872, 0, 0.6678], ["Al", "2a", 0.5008, 0, 0.0076], ["Al", "2a", 0.5767, 0, 0.6676], ["Al", "4b", 0.2497, 0.2528, 0.5039], ["Al", "4b", 0.3373, 0.2498, 0.1753], ["N", "2a", 0.2086, 0, 0.0022], ["N", "2a", 0.277, 0, 0.6695], ["N", "2a", 0.6919, 0, 0.0059], ["N", "2a", 0.7506, 0, 0.6437], ["N", "4b", 0.0273, 0.2674, 0.1858], ["N", "4b", 0.439, 0.2528, 0.5054]], "starting_structure": "an ordered model of a disordered alloy, made by putting other elements into a structure from the Materials Project or the Crystallography Open Database and relaxing it with the learned potential PET-OMat"}, "defect_in_r²SCAN": {"supercell_vectors_Å": [[-5.07, 6.315, 5.478], [5.07, 6.315, -5.478], [-5.1, 6.315, -5.481]], "the_16_nearest_atoms_from_the_guest_by_charge_Å": {"+2": [["N", 1.93, -0.11, 0.05], ["N", -0.38, -1.63, -0.97], ["N", -0.58, 0.01, 1.87], ["N", -0.57, 1.63, -0.97], ["N", -3.08, 0.1, 0.06], ["Al", -2.55, 0.01, 1.84], ["Al", -2.58, 1.6, -0.95], ["In", -2.55, -1.62, -0.99], ["Al", 0.14, 1.63, 2.75], ["Al", 0.02, -1.64, 2.75], ["Al", 2.63, -0.02, 1.85], ["Al", 0.08, 3.22, 0.02], ["Al", 0.07, -3.23, 0.02], ["Al", 2.63, -1.62, -0.95], ["In", 2.65, 1.61, -1.0], ["Al", 0.11, -1.6, -2.85]], "+1": [["N", -0.3, -1.67, -1.04], ["N", -0.53, 0.08, 1.96], ["N", 2.04, -0.12, 0.06], ["N", -0.56, 1.73, -0.99], ["N", -2.99, 0.13, 0.06], ["Al", -2.46, 0.04, 1.85], ["In", -2.45, -1.59, -0.99], ["Al", -2.5, 1.65, -0.95], ["Al", 0.08, -1.58, 2.76], ["Al", 0.14, -3.2, 0.01], ["Al", 0.2, 1.65, 2.76], ["Al", 0.14, 3.23, 0.0], ["Al", 2.68, 0.0, 1.83], ["Al", 2.68, -1.59, -0.94], ["Al", 0.06, 1.63, -2.82], ["Al", 0.18, -1.58, -2.86]], "0": [["N", -0.46, 1.73, -1.06], ["N", -0.46, -0.02, 2.04], ["N", -0.16, -1.81, -1.07], ["N", 2.16, -0.22, 0.03], ["N", -2.88, 0.06, 0.04], ["Al", -2.35, -0.05, 1.84], ["In", -2.27, -1.67, -1.01], ["Al", -2.38, 1.58, -0.98], ["Al", 0.31, 1.55, 2.74], ["Al", 0.26, 3.16, -0.03], ["Al", 0.19, -1.66, 2.74], ["Al", 0.17, 1.56, -2.85], ["Al", 0.27, -3.27, -0.02], ["In", 2.78, 1.49, -0.97], ["Al", 2.78, -0.09, 1.78], ["Al", 0.3, -1.67, -2.86]]}}}, "notes": {"on all the methods": ["Charges from +2 to −4 were calculated, in a supercell of 64 atoms whose images lie 9.8 Å apart. There, at one mean-value k-point, away from Γ, VASP relaxed 150 defect structures with PBEsol, and then, with r²SCAN, the best at each charge that the defect held. A relaxation stops, often at its first step in the second functional, once it is predicted to gain under 4 meV more in the first or 8 meV in the second (16 after its first step), and that gain is counted. One that runs out of steps may have up to 50 meV left. The size correction (after Kumagai and Oba) uses a static permittivity of 8.3 to 9.5 by axis. Of the structures in PBEsol, 16 began from random distortions on the reported site, at charges of +2, +1, 0 and −1. Where PBEsol left other forms near the best there, the lowest few were relaxed in r²SCAN too. Last, five in PBEsol began from the best structure of a nearby charge. That stage found no clearly lower state that is counted. Afterwards the best structure on the reported site was relaxed again in r²SCAN with another net moment: 3 μB at −1. Such starting structures were picked by the spins that a hybrid or a second code had found in a first pass, by close d orbitals, or by the next charge's new spin. That gave a lower state, in the first supercell by 0.13 eV at −1 (from 1 to 3 μB). Each of three sites of Al had its own search through the charges. The numbers here are for the site Al5, on which the defect costs least in r²SCAN, to within 0.05 eV, at a charge of 0. Of the five sites that Al has, only three were calculated.", "The levels on the other sites are only for information, and are from r²SCAN's energies in the first supercell, counted from HSE06's valence-band top. On Al4 it costs as much in mid-gap, and has (+2/+1) at 2.75 eV; (+1/0) at 3.66 eV. On Al1 it costs 0.09 eV more in mid-gap, and has (+2/+1) at 2.66 eV; (+1/0) at 3.47 eV.", "Only the nearest neighbours are listed, so longer bonds may be left out.", "An element's sites are numbered in the order in which the structure lists them.", "Every value leaves out spin–orbit coupling, which in r²SCAN hardly changes the host's gap.", "The host was relaxed with its symmetry kept. On a coarser k-mesh that both codes took, VASP's gap with the supercell's PAW files differs from our DFT code's in HSE06 by −0.011 eV (−0.2%), and in DD-RSH-CAM by −0.041 eV (−0.8%). The conduction-band bottom is set by our DFT code's gap, so depths below it from VASP's cells would change by as much against VASP's own.", "DD-RSH-CAM's share of exact exchange comes from the electronic permittivity in r²SCAN, and wasn't made self-consistent. Fitted to the screening in the random-phase approximation on r²SCAN's bands, its inverse range is 1.43 Å⁻¹.", "The search can still miss a lower structure. In 91 settled defects of a random sample, twelve further random starting structures at each charge that they held lowered the least energy at some Fermi level by over 0.1 eV in 11, in r²SCAN's first supercell. The median of those falls was 0.4 eV (17% of the gap), and the largest 1.9 eV. Counting unstable charges too, 27 of 424 states fell by over 0.1 eV. This record's values include no such further random structures.", "To scale any error here, 0.1 eV is 2.2% of this crystal's gap in HSE06. The tests and other runs of ours that the methods' notes cite mostly used earlier builds of the programs."], "on r²SCAN": ["Aligned by the mean electrostatic potential, HSE06's valence-band top lies 0.63 eV below r²SCAN's, and its conduction-band bottom 0.09 eV above r²SCAN's, whose gap is 3.81 eV with the supercell's settings. Unless it is said below, a deep level stays put while those edges move, so its depth changes by that edge's shift.", "With r²SCAN, VASP also relaxed the states that are stable or nearly so in a larger supercell, of 128 atoms whose images lie 12.0 Å apart, and corrected them likewise. That changed their energies by −0.01 eV at +2, 0.00 eV at +1, +0.02 eV at 0 and +0.04 eV at −1. The results include those changes, while the structures and the relaxation that follows a capture are the first cell's. Any other charge takes the change of the nearest one that was repeated. Counting from the valence-band top, the first cell alone gave (+2/+1) at 2.68 eV; (+1/0) at 3.48 eV.", "No negative state was found to be stable in the gap (though the crossing (0/−1) lies only 0.19 eV inside the conduction band).", "At a charge of +2, it has 4 N at 1.93 to 1.97 Å, where Al had 4 N at 1.88 to 1.93 Å. At a charge of +1, with one unpaired electron and 90% of the atoms' spin on one Nb, it has 4 N at 1.99 to 2.07 Å, where Al had 4 N at 1.88 to 1.93 Å. At a charge of 0, with two unpaired electrons and 89% of the atoms' spin on one Nb, it has 4 N at 2.08 to 2.17 Å, where Al had 4 N at 1.88 to 1.93 Å, and lies 0.3 Å off the site.", "By these energies the crystal can't form from N₂ at 1000 K and 1 bar (−1.03 eV for N), so, of the growths that its competing phases allow, the one that needs the least of that gas is taken, whether or not it is the best. These energies put the crystal 45 meV per atom above its competing phases of other formulas, so it is taken as level with them, which narrows the chemical potentials' range or fixes them.", "Of that relaxation, 0.22 eV is the correction for the cell's size, mostly for the ions' polarisation beyond it. The motion and its forces are only those within the cell. By the forces that set off that motion, the phonons' mean energy is 85 meV, and so the Huang–Rhys factor is 9.0. That makes the band 0.60 eV wide at half its height in the cold, and 0.62 eV at 300 K. The two states' parabolas cross 1.2 eV up, which is the classical barrier to capture without light. Any error in HSE06's gap passes into these energies. Stiff modes rule the phonons' mean energy, so the Huang–Rhys factor is a lower bound. This isn't the light of a transition within Nb's own d or f shells, which wasn't calculated. In our tests of an earlier version of this method in GaN, emission peaks were 0.15 to 0.9 eV too low, or 4 to 26% of its gap.", "Where Nb has a partly filled d or f shell, its levels are less sure, since r²SCAN misplaces such a shell.", "With the Fermi level at the valence-band top, the formation energy is 18.67 eV at a charge of −3 and 24.54 eV at −4. By these runs those charges are never stable, and in a larger cell the defect may not keep them.", "With the Fermi level less than 1.49 eV above the valence-band top its energy is below zero, so it would form until it had pushed the Fermi level back.", "HSE06 often makes so wide a gap too narrow, by a few tenths of an eV or, in the widest, by over 2 eV, so levels may lie further from one edge or both than is given, and one just inside the true gap may be missed. The edges' error also passes into the formation energies of charged states, and of those with a shallow or localised carrier.", "The chemical potentials rest on energies at 0 K in r²SCAN, by our DFT code, of the elements, the host and any competing phases, each relaxed within its symmetry and searched for lower magnetic states in small cells. Those phases were picked from lists of known and predicted crystals by earlier calculations and learned potentials' estimates, so one may have been missed. Unmeasured cells that seem to be only the host with a little of the guest weren't counted."], "on HSE06": ["Our DFT code then relaxed the perfect cell and nine of the defect's structures in HSE06, on the same lattice. The perfect cell's atoms moved by up to 0.01 Å, which gained 0.01 eV, and the defect's structures were given the same moves beforehand. The valence-band top and the gap of 4.54 eV are HSE06's by our DFT code for the crystal's own cell, whose atoms were relaxed likewise, but on a k-mesh and with its symmetry kept. That widened the gap by 0.01 eV.", "At each structure's end our DFT code searched for a lower electronic state, with the net spin free. The atoms were held in that search, so it can miss a state that is lower only once they have moved. For the states that count it found none more than 0.03 eV lower.", "With r²SCAN, VASP also relaxed the states that are stable or nearly so in a larger supercell, of 128 atoms whose images lie 12.0 Å apart, and corrected them likewise. That changed their energies by −0.01 eV at +2, 0.00 eV at +1, +0.02 eV at 0 and +0.04 eV at −1. HSE06 wasn't run in that cell, and its energies at those charges are given the same changes. Any other charge takes the change of the nearest one that was repeated.", "As the Fermi level rises through the gap, the defect's charge goes from +2 to +1, then 0. (+2/+1) lies 2.56 eV above the valence-band top and 1.98 eV below the conduction-band bottom. (+1/0) lies 3.40 eV above the valence-band top and 1.14 eV below the conduction-band bottom. No negative state was found to be stable in the gap (though the crossing (0/−1) lies only 0.12 eV inside the conduction band).", "At a charge of +2, it has 4 N at 1.92 to 1.96 Å, where Al had 4 N at 1.89 to 1.93 Å. At a charge of +1, with one unpaired electron and 72% of the atoms' spin on one Nb, it has 4 N at 1.97 to 2.05 Å, where Al had 4 N at 1.89 to 1.93 Å. At a charge of 0, with two unpaired electrons and 70% of the atoms' spin on one Nb, it has 4 N at 2.07 to 2.16 Å, where Al had 4 N at 1.89 to 1.93 Å.", "The defect's own relaxation in HSE06 gained 0.01 eV at +2, 0.02 eV at +1, 0.02 eV at 0, 0.01 eV at −1, 0.01 eV at −2, 0.02 eV at −3 and 0.02 eV at −4.", "At a charge of +1 the defect can capture a hole from the valence-band top, which frees 2.56 eV. The atoms then move, by 1.4 amu^½ Å in mass-weighted distance, and give 0.76 eV to phonons, so the emission peaks at 1.80 eV. Of that relaxation, 0.24 eV is the correction for the cell's size, mostly for the ions' polarisation beyond it. The motion and its forces are only those within the cell. By the forces that set off that motion, the phonons' mean energy is 87 meV, and so the Huang–Rhys factor is 8.8. That makes the band 0.61 eV wide at half its height in the cold, and 0.63 eV at 300 K. The two states' parabolas cross 1.1 eV up, which is the classical barrier to capture without light. Any error in HSE06's gap passes into these energies. Stiff modes rule the phonons' mean energy, so the Huang–Rhys factor is a lower bound. This isn't the light of a transition within Nb's own d or f shells, which wasn't calculated. This hybrid's light, as it's calculated here, wasn't checked against measurement.", "Where Nb has a partly filled d or f shell, its levels are less sure, since its starting structures and spins come from semilocal functionals, and a hybrid too can misplace such a shell.", "HSE06 often makes so wide a gap too narrow, by a few tenths of an eV or, in the widest, by over 2 eV, so levels may lie further from one edge or both than is given, and one just inside the true gap may be missed."], "on DD-RSH-CAM": ["Our DFT code then relaxed the perfect cell and eleven of the defect's structures in DD-RSH-CAM, on the same lattice. The perfect cell's atoms moved by up to 0.01 Å, which gained 0.01 eV, and the defect's structures were given the same moves beforehand. The valence-band top and the gap of 5.22 eV are DD-RSH-CAM's by our DFT code for the crystal's own cell, whose atoms were relaxed likewise, but on a k-mesh and with its symmetry kept. That widened the gap by 0.01 eV. DD-RSH-CAM's share of exact exchange falls from 100% at short range to 22% at long range, which is the inverse of the crystal's electronic permittivity, and is half way between at 0.3 Å.", "At each structure's end our DFT code searched for a lower electronic state, with the net spin free. The atoms were held in that search, so it can miss a state that is lower only once they have moved. For the states that count it found none more than 0.03 eV lower.", "With r²SCAN, VASP also relaxed the states that are stable or nearly so in a larger supercell, of 128 atoms whose images lie 12.0 Å apart, and corrected them likewise. That changed their energies by −0.01 eV at +2, 0.00 eV at +1, +0.02 eV at 0 and +0.04 eV at −1. DD-RSH-CAM wasn't run in that cell, and its energies at those charges are given the same changes. Any other charge takes the change of the nearest one that was repeated.", "As the Fermi level rises through the gap, the defect's charge goes from +2 to +1, then 0, then −1. (+2/+1) lies 3.00 eV above the valence-band top and 2.22 eV below the conduction-band bottom. (+1/0) lies 3.86 eV above the valence-band top and 1.36 eV below the conduction-band bottom. (0/−1) lies 5.18 eV above the valence-band top and 0.04 eV below the conduction-band bottom.", "That puts (+2/+1) 1.84 eV and (+1/0) 1.03 eV below HSE06's conduction-band bottom.", "The defect's own relaxation in DD-RSH-CAM gained 0.02 eV at +2, 0.03 eV at +1, 0.03 eV at 0, 0.01 eV at −1, 0.02 eV at −2, 0.04 eV at −3 and 0.03 eV at −4.", "At a charge of +1 the defect can capture a hole from the valence-band top, which frees 3.00 eV. The atoms then move, by 1.3 amu^½ Å in mass-weighted distance, and give 0.80 eV to phonons, so the emission peaks at 2.20 eV. Of that relaxation, 0.24 eV is the correction for the cell's size, mostly for the ions' polarisation beyond it. The motion and its forces are only those within the cell. By the forces that set off that motion, the phonons' mean energy is 88 meV, and so the Huang–Rhys factor is 9.1. That makes the band 0.62 eV wide at half its height in the cold, and 0.65 eV at 300 K. The two states' parabolas cross 1.5 eV up, which is the classical barrier to capture without light. Any error in DD-RSH-CAM's gap passes into these energies. Stiff modes rule the phonons' mean energy, so the Huang–Rhys factor is a lower bound. This isn't the light of a transition within Nb's own d or f shells, which wasn't calculated. This hybrid's light, as it's calculated here, wasn't checked against measurement.", "Where Nb has a partly filled d or f shell, its levels are less sure, since its starting structures and spins come from semilocal functionals, and a hybrid too can misplace such a shell.", "The level (0/−1) lies so near the conduction-band bottom that the charge −1 may not be stable."]}, "run_times": ["HSE06 single point, with a search for lower states, in our DFT code, 2 runs (64 atoms): 56 to 89 s each on 8 vCPUs (AMD EPYC).", "HSE06 relaxation, with a search for lower states, in our DFT code, 10 runs (64 atoms): 68 to 2,375 s each on 8 vCPUs (AMD EPYC, Intel Xeon).", "HSE06 band edges of the host in our DFT code (16 atoms): 20 s on 16 vCPUs (AMD EPYC).", "HSE06 relaxation of the host's own cell in our DFT code (16 atoms): 82 s on 8 vCPUs (Intel Xeon).", "HSE06 band edges of the host in our DFT code (16 atoms): 69 s on 8 vCPUs (Intel Xeon).", "DD-RSH-CAM single point, with a search for lower states, in our DFT code, 2 runs (64 atoms): 77 to 201 s each on 8 vCPUs (AMD EPYC).", "DD-RSH-CAM relaxation, with a search for lower states, in our DFT code, 12 runs (64 atoms): 85 to 2,141 s each on 8 vCPUs (AMD EPYC, Intel Xeon).", "DD-RSH-CAM band edges of the host in our DFT code (16 atoms): 29 s on 16 vCPUs (AMD EPYC).", "DD-RSH-CAM relaxation of the host's own cell in our DFT code (16 atoms): 123 s on 8 vCPUs (Intel Xeon).", "DD-RSH-CAM band edges of the host in our DFT code (16 atoms): 55 s on 8 vCPUs (Intel Xeon).", "HSE06 single point of a reference in our DFT code, 2 runs (1 atoms): 12 to 21 s each on 8 vCPUs (AMD EPYC).", "r²SCAN single point, with a search for lower states, in our DFT code, 4 runs (64 atoms): 17 to 64 s each on 8 vCPUs (AMD EPYC).", "r²SCAN single point of a reference in our DFT code, 2 runs (1 atoms): 3 to 9 s each on 8 vCPUs (AMD EPYC, Intel Xeon).", "G₀W₀ of the host in our DFT code (16 atoms): 14 s on 16 vCPUs (AMD EPYC).", "G₀W₀ of a doped supercell in our DFT code (64 atoms): 77 s on 16 vCPUs (Intel Xeon)."]}